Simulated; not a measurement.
{"formula": "Rb2NaCrCl6", "space_group": "Fm-3m", "property": "Bader charges", "method": {"name": "r²SCAN+U+rVV10 (U = 1 eV on Cr), with Bader's analysis of the density", "program": "our DFT code", "known_error": "In our tests on over 100 crystals, our DFT code's and VASP's mean charges of an element differed by 0.01 e in the median, and by about 0.3 e at most, in perchlorates, where our DFT code's match a calculation with all the electrons."}, "notes": ["A Bader charge is not an oxidation state: in a salt it's usually smaller, and in an alloy it also counts how the atoms share the space.", "Our own script averages the atoms' charges, and gives any maximum of the density on a bond between two like atoms of a non-metal or metalloid to those atoms.", "The remaining notes are on the crystal's structure and ground state.", "In our tests on five chlorides and bromides, the gap in r²SCAN with a U was up to 1.5 eV too narrow.", "r²SCAN+U+rVV10 can choose the wrong magnetic order, or give one to a crystal that really has none."], "structure": {"cell": {"a": 10.052}, "sites": [["Rb", "8c", 0.25, 0.25, 0.25], ["Na", "4a", 0, 0, 0], ["Cr", "4b", 0.5, 0.5, 0.5], ["Cl", "24e", 0.266, 0, 0]], "relaxed_in": "r²SCAN+U+rVV10 (U = 1 eV on Cr)", "starting_structure": "a calculated one from the Materials Project"}, "values": {"mean_charges_e": {"Rb": 0.88, "Na": 0.88, "Cr": 1.68, "Cl": -0.72}, "mean_basin_volumes_Å3": {"Rb": 27.7, "Na": 8.4, "Cr": 9.0, "Cl": 30.2}}, "ground_state": {"method": "r²SCAN+U+rVV10", "program": "our DFT code", "energy_above_hull_meV_per_atom": 0, "magnetic_order": "antiferromagnetic"}, "notes_on_the_results": {"notes": ["The remaining notes are on the crystal's structure and ground state.", "The spins lie 7.1 Å or more apart and hardly couple, so they would be paramagnetic at all but the lowest temperatures."]}, "run_times": {"this_property": ["Our DFT code, r²SCAN+U+rVV10 single point with Bader charges (20 atoms, 108 k-points, spin-polarised): 20 s on 16 vCPUs (AMD EPYC)."]}}